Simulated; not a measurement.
{"formula": "Ba2Ca3Sb4", "space_group": "P2_1/c", "property": "electronic permittivity and Born charges", "method": {"name": "HSE06 perturbation theory, with the ions held, on the structure from r²SCAN+rVV10", "program": "dft", "known_error": "In our tests of HSE06 on 19 crystals without moments, the electronic permittivity was typically 2% from the measured one, and at worst 35% too low."}, "notes": ["The structure's stability wasn't tested in HSE06.", "The values leave out spin–orbit coupling.", "The remaining notes are on the crystal's structure and ground state.", "Without spin–orbit coupling, a narrow gap in r²SCAN+rVV10 of a compound of Sb, Te, Hg or Tl can be too wide as well as too narrow."], "caution": "Some of these results are doubtful; see the notes after them.", "values": {"electronic_permittivity": null, "refractive_index": null, "principal_refractive_indices": null, "birefringence": null, "reflectance_below_the_gap": null, "electronic_polarisability_Å3_per_formula_unit": null, "electronic_permittivity_tensor": null, "born_charges_e": null}, "structure": {"cell": {"a": 8.249, "b": 9.085, "c": 8.543, "beta": 108.26}, "sites": [["Ba", "4e", 0.3043, 0.1751, 0.4438], ["Ca", "2a", 0, 0, 0], ["Ca", "4e", 0.2321, 0.6434, 0.2156], ["Sb", "4e", 0.0118, 0.6487, 0.8397], ["Sb", "4e", 0.4176, 0.5378, 0.6259]], "relaxed_in": "r²SCAN+rVV10", "starting_structure": "a guess, made by putting other elements into another crystal's structure, and relaxing or resizing it with learned potentials"}, "ground_state": {"method": "r²SCAN+rVV10", "program": "dft", "energy_above_hull_meV_per_atom": 0, "magnetic_order": "none"}, "notes_on_the_results": {"notes": ["Those differ slightly, which adds to the error of any difference between the runs, and can by itself fail a check.", "The numbers that follow are only as calculated, and are too unsure to count as results. The response to a field didn't converge with the k-points of our usual mesh, and no finer one was run.", "Electronic permittivity ε∞, with the ions held: 9.20 along b, and from 9.53 to 11.29 in the plane of a and c, with a mean of 10.01. Well below the gap and above the vibrations, the mean gives a refractive index of 3.164, and the birefringence is 0.326.", "Born charges in e, as means over directions: Ba +2.48 (principal values +2.20, +2.58 and +2.65), Ca1 +2.16 (principal values +1.93, +2.05 and +2.50), Ca2 +2.06 (principal values +1.34, +2.19 and +2.64), Sb1 −3.42, Sb2 −2.19 (principal values −2.57, −2.42 and −1.60).", "Where the gap without exact exchange is narrow or closed, as it is here, HSE06's electronic permittivity can be far off."]}, "run_times": {"this_property": ["HSE06 single point (18 atoms, 16 k-points): 22 s on 16 vCPUs (AMD EPYC).", "HSE06 DFPT permittivity and Born charges with their ground state (18 atoms, 16 k-points): 21 min on 32 vCPUs (AMD EPYC).", "r²SCAN DFPT permittivity and Born charges with their ground state (18 atoms, 16 k-points): 1.7 min on 16 vCPUs (AMD EPYC).", "r²SCAN DFPT permittivity and Born charges with their ground state (18 atoms, 60 k-points, further k-points of its own for the field's response): 94 s on 16 vCPUs (AMD EPYC).", "Together these used 12 vCPU-hours."]}}